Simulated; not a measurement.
{"material": "amorphous SiO₂/largely crystalline HfO₂ with an oxide layer of 50% Dy and 50% Pa", "family": "dipole layers between amorphous silica and largely crystalline hafnia", "design": {"dopant": "Dy", "codopant": "Pa", "share": 50}, "added_cations_1e14_per_cm2": {"Dy": 3.63, "Pa": 3.63}, "method": "Learned potentials made this structure. NEP89 quenched the two films, and PET-MAD relaxed them, and then, with every mass set to 25 u, melted the middle of the stack at 5000 K, held it at 3200 K for 4.5 ps, cooled it to 1400 K in 9 ps and then to 100 K, and relaxed it. r²SCAN in our DFT code at 500 eV (PAW, Γ point, dipole correction) then relaxed it for up to 12 steps, towards 0.12 eV/Å. Atoms tagged 0 stayed where the potentials put them, and those tagged 2 moved as one body. The undoped stacks' and crystalline oxides' values were calculated beforehand in our DFT code, with the same PAW files. A threshold shift is the vacuum step of a blank, which is the same stack with a layer of HfO₂, less this stack's. The learned potential is poor for open 4f shells, so it melted Y in place of Dy, and only the DFT relaxation tells the two apart. There Dy is trivalent, with its 4f electrons held in the core, so their levels are left out of the gap.", "check_against_measurements": {"summary": "This method missed its check against measured shifts twice. At first, against the stack with no layer, only three of La, Al, Y, Mg and Sc had the right sign, where four were asked. The blank was brought in after that, and Ti, Ta, Sr and three lanthanides were tried, the last with Y standing in for them in the melt. Differences between layers were then 0.32 V off (root mean square), where 0.25 was allowed and predicting no change gives 0.44. Against the blank, ten of the 11 shifts were too negative, and two of the three measured as positive weren't reproduced. The most negative shift was about twice the largest reported for it, and for the four new elements with negative measured shifts, differences were no better than predicting none. So the check supports a large change's direction, and not its size. Most measured doses are unknown, and two values are inferred from abstracts. The other elements, and the gap, thickness and energy, are unchecked.", "properties": {"threshold shift": {"bar": "missed, with differences between layers 0.32 V off, where 0.25 was allowed and predicting no change gives 0.44, and two of three measured positive shifts not reproduced", "least_change_taken_as_resolved": "0.75 V"}}}, "limits": "There is no silicon channel, gate metal or fixed charge, and the layer was put at the interface by hand. The potentials have no explicit long-range electrostatics. PET-MAD's energies favour large dipoles more than r²SCAN's do, so it probably exaggerates differences between layers. The slab's free faces can set its gap. The melt's height is fixed by an assumed volume for each oxide, which the added thickness mostly repeats.", "caution": "Some of these results are doubtful; see the notes after them.", "zero_of_the_shifts": "The blank only adds HfO₂ to HfO₂, which should shift nothing, yet its vacuum step lies 0.26 ± 0.05 V from that of the stack with no layer, for an unknown cause. So the zero of these shifts is unsure by about that much, and those from the blank were mostly more negative than the measured ones. This layer's mean shift is negative from the blank and positive from the stack with no layer, so the calculation doesn't show which way it moves a threshold.", "cells": 128, "threshold_shift_V": {"mean": -0.192, "standard_error": 0.068}, "added_thickness_angstrom": {"mean": 2.935, "standard_error": 0.023}, "slab_gap_r2SCAN_plus_HSE06_opening_eV": {"mean": 4.234, "standard_error": 0.033}, "energy_per_cation_from_crystalline_oxide_eV": {"mean": 0.032, "standard_error": 0.032}, "single_cells_shifts_V": [0.64, 0.12, -0.44, -2.24, -1.17, 0.69, -0.24, -2.55, 0.6, 0.41, -0.49, -0.94, -1.06, -0.95, 0.71, -0.67, -0.01, -1.15, 0.17, 0.42, -0.4, -0.08, 0.63, -0.24, 0.29, -0.12, -0.64, -1.74, 0.61, 0.16, -0.63, -1.3, -1.17, 0.84, -0.33, -1.27, -0.15, -0.41, -0.34, 0.13, 0.25, -0.03, -0.58, 0.67, 0.11, 0.22, -0.62, 0.33, 0.62, -0.35, -0.55, -0.58, 0.21, -0.45, 0.47, -0.81, 0.17, -1.64, 0.23, -0.4, 0.37, 0.71, -0.54, 0.54, -0.65, -0.91, 0.63, -0.17, 0.6, 0.52, -0.14, 0.35, 2.52, -0.14, -1.64, -0.09, -0.57, -0.94, 0.12, 0.1, -0.16, 1.01, -1.12, 0.29, -0.73, -1.67, 0.03, 0.29, -0.17, -0.8, 0.58, 1.24, 0.25, -0.1, -0.63, -0.24, -0.18, 0.27, -0.72, -0.4, -0.24, -1.73, 0.4, -0.28, 0.02, 1.58, -1.4, -0.52, -0.32, -0.48, -0.43, -1.23, -0.08, -0.26, 1.65, -0.35, 0.01, -0.3, -0.54, -0.91, 0.11, 1.46, 0.56, -1.01, -0.76, 0.59, -0.35, -0.41], "report": "Means over 128 cells, each ± its standard error. Learned potentials melted, quenched and relaxed them, and r²SCAN relaxed their middles further.\nThreshold shift from the blank: −0.19 ± 0.07 V. Single cells scatter by 0.77 V, with quartiles of −0.62, −0.18 and +0.29 V.\nThat is a dipole of −0.07 ± 0.02 D for each added cation, counted positive where the hafnia's side is positive.\nFrom the stack with no layer, the shift would be +0.07 ± 0.08 V. The check against measurements didn't settle which zero is better. The two zeros give opposite signs here.\nFormal ionic charges on the same atoms, with no electronic screening, would give +0.41 ± 0.34 V from the blank.\nIn 4 of the cells, HSE06 at fixed atoms moves the shift by −0.01 ± 0.03 V. That isn't included.\nMeasured with Dy alone, in other stacks: about −0.25 V from a 1 nm cap, of which an unknown share reached the interface (Van Elshocht et al., Journal of Vacuum Science and Technology B 27, 209, 2009).\nNo measured shift was compared for Pa.\nDy: effective coordination number 5.4, with Dy–O bonds of 2.26 Å. Of its oxygens, 43% also bind Si and 50% Hf. Its depths have a standard deviation of 1.9 Å.\nPa: effective coordination number 5.3, with Pa–O bonds of 2.17 Å. Of its oxygens, 27% also bind Si and 60% Hf. Its depths have a standard deviation of 2.0 Å.\nAgainst the stack with no layer, Si–O–Si bridges change by −2.3 ± 0.2 a cell, and oxygens on just one Si by +4.7 ± 0.3. Against the blank, whose HfO₂ itself opens about two bridges, they change by −0.3 ± 0.2 and +0.6 ± 0.4.\nThickness added to the stack with no layer: +2.93 ± 0.02 Å. The melt was held 3.00 Å taller, by an assumed 41.3 Å³ for each added cation with its oxygen, so this thickness mostly repeats an input.\nGap of the whole slab: 4.23 ± 0.03 eV, against 5.09 in the blank. It is r²SCAN's mean of 2.75 eV, plus the 1.49 eV that HSE06 adds in 4 of the cells.\nIn r²SCAN the highest filled state lies 93% on O, with 31% in the two unmelted outer layers. In r²SCAN the lowest empty state lies 88% on Pa, 11% on O, with 0% in the two unmelted outer layers. A state's shares are as our DFT code divides it among the atoms, and another division would give other shares.\nEnergy to take in a cation from Dy₂O₃ (space group 206, relaxed in r²SCAN in VASP) and Pa₂O₅ (space group 15, relaxed in r²SCAN in VASP): +0.03 ± 0.03 eV. It includes what the fast quench leaves in the glass.\nThe learned potential is poor for open 4f shells, so it melted Y in place of Dy, and only the DFT relaxation tells the two apart. There Dy is trivalent, with its 4f electrons held in the core, so their levels are left out of the gap.\nr²SCAN's root mean square force on the melted atoms was 0.28 eV/Å before it relaxed them. The largest force left in a cell has a median of 0.11 eV/Å, and is at most 2.67.", "notes_on_the_results": {"known_limit": "Where our DFT code holds a lanthanide's 4f shell in the core, it uses pslibrary's PAW files with an added f projector. That projector was set by agreement with VASP, so a repeat in VASP isn't wholly independent. "}, "run_times": ["melt and quench of 2 cells with the learned potential PET-MAD, 64 runs (168 atoms): 2,068 to 5,717 s each on 4 vCPUs (AMD EPYC, Intel Xeon).", "r²SCAN relaxation in our DFT code, 128 runs (168 atoms): 324 to 1,745 s each on 16 vCPUs (AMD EPYC, Intel Xeon).", "HSE06 single point in our DFT code, 4 runs (168 atoms): 558 to 1,203 s each on 16 vCPUs (AMD EPYC, Intel Xeon)."]}